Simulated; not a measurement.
{"formula": "Li3Mg5GeBi3", "space_group": "R3m", "property": "refractive index and optical absorption", "method": {"name": "r²SCAN with spin–orbit coupling, by independent particles, with the shift that would give HSE06's gap without the coupling, and without excitons, local fields or phonons", "program": "dft", "known_error": "In our tests it missed 15 measured gaps of compounds of Tl, Pb or Bi by 0.4 eV on average, mostly too low, and eight refractive indices were 4% too high."}, "notes": ["Each transition is smeared by 0.1 eV, which limits how well an onset is placed.", "The remaining notes are on the crystal's structure and ground state.", "The ground state's two gaps alone don't show whether spin–orbit coupling has inverted the bands.", "Without spin–orbit coupling, the gap in r²SCAN+rVV10 of a compound of Pb, Bi or Po can be far wider than the real one, as it is in PbTe and Bi₂Te₃.", "With spin–orbit coupling a gap in r²SCAN+rVV10 is usually too narrow, unless the bands are inverted, so it needn't be nearer the real one than the gap without."], "caution": "Some of these results are doubtful; see the notes after them.", "structure": {"cell": {"a": 4.687, "c": 46.344}, "sites": [["Li", "3a", 0, 0, 0], ["Li", "3a", 0, 0, 0.2471], ["Li", "3a", 0, 0, 0.4951], ["Mg", "3a", 0, 0, 0.1171], ["Mg", "3a", 0, 0, 0.3727], ["Mg", "3a", 0, 0, 0.6221], ["Mg", "3a", 0, 0, 0.7424], ["Mg", "3a", 0, 0, 0.8708], ["Ge", "3a", 0, 0, 0.0587], ["Bi", "3a", 0, 0, 0.3099], ["Bi", "3a", 0, 0, 0.5585], ["Bi", "3a", 0, 0, 0.8074]], "relaxed_in": "r²SCAN+rVV10", "starting_structure": "a calculated one, made by putting other elements into a structure from the Materials Project or the Crystallography Open Database and relaxing it with the learned potential PET-OMat"}, "values": {"refractive_index_at_long_wavelengths": 3.4, "electronic_permittivity": 11.5, "refractive_index_at_589_nm": 4.16, "refractive_index_at_589_nm_by_polarisation": {"across c": 4.19, "along c": 4.09}, "birefringence_at_long_wavelengths": 0.008, "birefringence_at_589_nm": 0.101, "abbe_number": null, "onset_of_direct_absorption_at_1_per_μm_eV": 0.93, "onset_above_band_gap_eV": 0.45, "onset_of_direct_absorption_at_10_per_μm_eV": 1.93, "direct_absorption_at_589_nm_per_μm": 15, "efficiency_of_an_ideal_solar_cell_0.5_μm_thick_by_direct_absorption_percent": 10.4}, "ground_state": {"method": "r²SCAN+rVV10", "program": "dft", "energy_above_hull_meV_per_atom": 21, "magnetic_order": "none"}, "notes_on_the_results": {"notes": ["Every transition is moved up by 0.03 eV, which without the coupling would make the least direct gap 1.12 eV, as in HSE06. The coupling narrows r²SCAN's least direct gap by 0.51 eV, to 0.58 eV, which the shift makes 0.61 eV. It narrows r²SCAN's band gap by 0.52 eV, and the same change turns the 1.01 eV in HSE06 into 0.49 eV.", "Direct absorption that is under 1 per μm, but can still matter in a thick piece, begins at the least direct gap of 0.61 eV.", "The polarisations' onsets lie close together: their spread, from where one reaches 1 per μm to where all do, is 0.05 eV.", "Up to 8 eV, the mean ε₂, smoothed by 0.1 eV, has a peak of 24 at 3.5 eV.", "Light of 589 nm lies above the direct gap, so the index there is the real part of a complex one, which we haven't tested and which can change fast with the wavelength. The mean index rises by 0.1909 from 656 to 486 nm, for an Abbe number of 16.6, which doesn't count, since the crystal absorbs at or near those wavelengths.", "Sunlight (AM1.5G) offers 66.8 mA/cm² above the band gap of 0.49 eV, of which a film 500 nm thick on a mirror, with no reflection at its front, absorbs 50.6 by direct transitions. With only the radiative loss of a perfect absorber with that gap, a film's efficiency would be 10.4%.", "Without the coupling, by the same functional and shift, absorption would reach 1 per μm at 1.26 eV, which is 0.25 eV above its band gap of 1.01 eV; at 589 nm the absorption would be 18 per μm and the index 4.15; a film's efficiency would be 25.0%.", "The coupling could be strong enough here to have inverted the bands, which this crystal's symmetry wouldn't show. If it has, this isn't an ordinary insulator's spectrum."]}, "run_times": {"this_property": ["r²SCAN single point, 2 runs (12 atoms): 11 s (49 k-points) and 20 s (128 k-points) on 4 vCPUs (Intel Xeon).", "r²SCAN single point with band energies (12 atoms, 100 k-points, bands at 59 k-points): 17 s on 16 vCPUs (Intel Xeon).", "r²SCAN single point with band energies, 5 runs (12 atoms, 100 k-points): from 18 s to 26 s (both of those: bands at 11 k-points) on 4 vCPUs (Intel Xeon), summing to 1.9 min.", "HSE06 single point with band energies (12 atoms, 64 k-points, bands at 3 k-points): 76 s on 16 vCPUs (Intel Xeon).", "r²SCAN+SOC single point with band energies (12 atoms, 64 k-points, with a search for the band edges over many further k-points): 22 s on 16 vCPUs (Intel Xeon).", "r²SCAN+SOC ground state and band symmetries (12 atoms, 6×6×6 k-mesh): 95 s on 16 vCPUs (Intel Xeon).", "r²SCAN+SOC single point with independent-particle optics (12 atoms, 128 k-points, 3,456-point k-mesh for the optics, 228 bands): 8.5 min on 16 vCPUs (Intel Xeon).", "r²SCAN single point with independent-particle optics (12 atoms, 128 k-points, 3,456-point k-mesh for the optics, 114 bands): 89 s on 16 vCPUs (Intel Xeon).", "r²SCAN single point with independent-particle optics (12 atoms, 128 k-points, 114 bands, k·p interpolation between the k-points): 1.9 min on 4 vCPUs (Intel Xeon).", "Together these used 3.9 vCPU-hours."]}}